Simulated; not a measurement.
{"formula": "AgAu6Al", "space_group": "P4/mmm", "property": "Mössbauer parameters", "of": {"nucleus": "197Au"}, "method": {"name": "r²SCAN", "program": "dft", "known_error": "Those of linear gold(I) were 11 to 38% too small, and those of square-planar gold(III) up to 1.9 mm/s off, most of all where the measured one is near zero."}, "notes": ["Spin–orbit coupling is left out, which can move the gradients at and beside Au. In our tests it moved some heavy elements' by next to nothing, and Bi's in Bi₂Se₃ by over half."], "structure": {"cell": {"a": 5.857, "c": 3.987}, "sites": [["Ag", "1a", 0, 0, 0], ["Au", "2f", 0, 0.5, 0], ["Au", "4k", 0.2574, 0.2574, 0.5], ["Al", "1c", 0.5, 0.5, 0]], "relaxed_in": "r²SCAN", "starting_structure": "a calculated one from the Alexandria database"}, "values": {"sites": {"Au1": {"isomer_shift_mm_per_s": null, "quadrupole_splitting_mm_per_s": -0.59, "Vzz_1e21_V_per_m2": -5.13, "asymmetry": 0.7, "Vzz_axis": "along c"}, "Au2": {"isomer_shift_mm_per_s": null, "quadrupole_splitting_mm_per_s": -0.85, "Vzz_1e21_V_per_m2": -8.0, "asymmetry": 0.06, "Vzz_axis": "at right angles to c"}}}, "ground_state": {"method": "r²SCAN", "program": "dft", "energy_above_hull_meV_per_atom": 32, "magnetic_order": "none"}, "notes_on_the_results": {"notes": ["The parameters are for atoms at rest. Velocities are for the γ ray of 77.3 keV. The splitting has the sign of eQVzz, for the ground level's tabulated quadrupole moment Q of +547 mb (Stone, IAEA, INDC(NDS)-0833, 2021). A site's number counts its element's sites in the structure's order.", "At Au1 the isomer shift comes out as −0.01 mm/s.", "At Au2 the isomer shift comes out as +0.23 mm/s.", "By Löwdin's projections in the DFT code, Au1's d orbitals hold 9.73 electrons, and dxy + dx²−y² − (dxz + dyz)/2 − dz² is −0.01, with z along the axis of Vzz; Au2's d orbitals hold 9.73 electrons, and dxy + dx²−y² − (dxz + dyz)/2 − dz² is −0.02, with z along the axis of Vzz. These counts move charge from anions to cations, so they compare only between sites with like neighbours, and to about 0.03 electron. A positive imbalance makes Vzz more positive, but uneven p orbitals, which aren't counted, often outweigh it.", "The isomer shift is against a source in Pt, from the density at the nucleus by a straight line that is fitted to the measured shifts of 12 sites. It misses those by nearly a fifth of their range, so the shift isn't given as a value.", "The remaining notes are on the crystal's structure and ground state.", "The crystal's relaxation began in space group Amm2 with 8 atoms in the primitive cell, and ended within 0.03 Å of the higher symmetry of space group P4/mmm."]}, "run_times": {"this_property": ["r²SCAN single point with electric field gradients (8 atoms, 2,744 k-points): 98 s on 4 vCPUs (Intel Xeon).", "r²SCAN single point with electric field gradients on a coarser k-mesh as a check (8 atoms, 1,440 k-points): 1.8 min on 4 vCPUs (Intel Xeon).", "r²SCAN single point (8 atoms, 700 k-points): 39 s on 4 vCPUs (AMD EPYC).", "Together these used 16 vCPU-minutes."]}}